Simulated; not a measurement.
{"step": "WCl5* + SiCl3* → WCl4* + SiCl4*", "face": "tetragonal WSi₂(112)", "about": "Part of a network of reactions for the thermal atomic layer deposition of WSi2 on itself. The slab was cut from the crystal at rev-vdW-DF2's lattice (a = 3.226, c = 7.858 Å), and is 8.4 Å thick, with its lowest 57% of atoms held and Si outermost. In rev-vdW-DF2 it had the lowest surface energy of 19 endings of 9 low-index faces that aren't polar, each in its smallest cell, at chemical potentials midway between those of the film's equilibria with its two neighbouring solids. In rev-vdW-DF2's tests of this slab with Cl, CO and an adatom, a finer k-mesh than the energies' moved an energy of adsorption by up to 0.005 eV (0.3%), a wider cell (where the site was the same) by 0.04 eV (2.4%), and more held layers by 0.09 eV (5.5%), where the percentages are of those energies' mean size. Its outer atoms shift off their symmetric places, in patterns that lie within 0.02 eV a cell of one another. The film is taken to be this form of the crystal, though it may grow in another, or be amorphous.", "method": "Plane-wave PAW DFT in our DFT code. rev-vdW-DF2 made the structures and vibrations, from starts that learned potentials proposed, and r²SCAN+rVV10, optB88-vdW and RPBE are single points on those structures. optB88-vdW is close kin to rev-vdW-DF2, so their agreement shows little, and RPBE has no dispersion, so it binds large fragments too weakly. A star marks what is adsorbed. Each fragment is alone in its cell on a clean face, where a film that grows is crowded and rough. Energies are electronic, with no zero-point energy unless they say so. The slab is W32Si80, with its lowest 64 atoms held, in a cell of 1.66 nm² by 25 Å, with a dipole correction. Its k-mesh is 2×2 shifted for structures and 3×3 shifted for energies, which are extrapolated from a Gaussian smearing of 0.2 eV. Each energy had a search for lower electronic states. rev-vdW-DF2's also tested for a magnet, and the other methods have spin only where it found one. Wavenumbers are with the slab held still, so by the reduced mass the stretch of a bond to one of its atoms is too low, by up to about half where that atom is much the lighter. Reactants and products are each at their lowest found, and apart, from runs that aren't among those timed here. For a metal complex that any cycle doses, a whole silane, H2, O2, O3 and N2O, that is only among the forms in which it lands from the gas. Atoms count as bonded within 1.22 times the sum of their covalent radii plus 0.1 Å, and hollows of different stacking aren't told apart.", "search": "The learned potential PET-MAD began 18 scans and 40 guesses with the bonds half made, and refined the lowest, which it also tried at 24 other places. Another learned potential climbed from 32 copies of the lowest tops. DFT tried 1 of the lowest paths, and a lower one may exist. Moves between sites and conformers are taken to be faster than the step. One calculator jumped between all these structures, which is the likely cause of any warning on its trajectory's energy.", "known_errors": ["Against 15 barriers of small molecules on Ru, Rh, Ir and NiAl, derived from measurements (three are those of functionals that match molecular beams, one of them RPBE), the mean absolute error was 0.41 eV (46% of the mean size) in rev-vdW-DF2, 0.50 (55%) in r²SCAN+rVV10, 0.35 (39%) in optB88-vdW and 0.16 (18%) in RPBE. On average rev-vdW-DF2 put the 7 from the gas 0.56 eV (77%) too low, the 5 splittings on the surface 0.29 eV (31%) too low and the 3 recombinations 0.28 eV (22%) too high. In rev-vdW-DF2, 29 differences between them of over 0.2 eV (0.87 on average) were 58% off, and 86% had the right sign. So rev-vdW-DF2 missed our pass mark (0.2 eV and 25%, with differences under 50% off and 85% right in sign). RPBE met it. Trends between faces are barely tested. No measured case had a halogen, a precursor or a large ligand, or was on Mo or a silicide.", "In all 26 whole reactions that were checked against tabulated enthalpies (of metal halides, carbonyls and RuO₄), all four methods put the way from the gaseous precursor to the film too far uphill, by a mean 1.6 to 1.9 eV a molecule (47% to 57% of the mean size). Their spread doesn't show this error, and how it's shared among the steps is unknown.", "A random 162 steps were searched again on PET-MAD alone, about three times as hard and from another seed. In rev-vdW-DF2 its top was over 0.1 eV lower (about 14% of a typical barrier) in 24, and that much higher in 11. Only 10 of the lower ones were converged saddles that lead to the products, and those were at most 0.5 eV lower.", "As a test of the program alone, VASP made r²SCAN+rVV10 single points on the same structures for 1099 steps of smaller fragments without spin. Its barriers differed from our DFT code's by a mean 0.004 eV (0.6% of their mean size), and by at most 0.03."], "outcome": "The top is a saddle that was converged on DFT's forces, with a negative curvature along its mode. DFT relaxations from its two sides gave the structures before and after it. Those could stop at 0.05 eV/Å, so either may be a shelf and no true minimum. The saddle's mode hardly changes the reacting W–Cl or Cl–Si distance, so it's mainly another motion, such as a turn, a slide or an approach to the slab.", "top_above_the_reactants_eV": {"rev-vdW-DF2": 1.05, "r²SCAN+rVV10": 1.34, "optB88-vdW": 1.28, "RPBE": 1.9, "range": "0.85 eV, 61% of their mean size (0.29 eV without RPBE)"}, "rates": {"about": "By transition-state theory, at kT/h over the highest in free energy of the top and the two sides, with no tunnelling, diffusion or count of equivalent paths. Where two fragments meet, a constant is per site, and is to be multiplied by both coverages. The adsorbate's atoms vibrate harmonically on a rigid slab, with imaginary modes and those under 50 cm⁻¹ raised to that, which understates the entropy of what is loosely bound.", "°C": [200, 300, 400], "forward": {"rev-vdW-DF2_zero_point_change_to_the_top_eV": 0.0, "rev-vdW-DF2_prefactor_over_the_top_at_300_°C_per_s": "1.4e+11", "log10_rate_constant_per_s": {"rev-vdW-DF2": [0.0, 1.9, 3.3], "r²SCAN+rVV10": [-3.1, -0.6, 1.1], "optB88-vdW": [-2.5, -0.1, 1.5], "RPBE": [-9.0, -5.5, -3.0], "range": [9.0, 7.4, 6.3], "range_without_RPBE": [3.1, 2.5, 2.2]}}}, "in_rev-vdW-DF2": {"apart": {"WCl5*": "W to 2 Si and 1 W; Cl to 1 Si (×4)", "SiCl3*": "Si to 1 Si", "SiCl4*": "no bond to the slab"}, "along_the_path": {"before": {"eV_against_the_top_on_the_structures_mesh": -0.24, "parting_W1–Cl4_Å": 2.7, "forming_Cl4–Si8_Å": 3.36, "bonded": "W to 4 Si and 1 W; Cl to 1 Si (×4); Cl to 1 Si and 1 W; Si to 2 Si and 1 W"}, "top": {"eV_against_the_top_on_the_structures_mesh": 0.0, "parting_W1–Cl4_Å": 2.65, "forming_Cl4–Si8_Å": 3.38, "bonded": "W to 3 Si and 1 W; Cl to 1 Si (×3); Cl to 1 W; Cl to 2 Si; Si to 2 Si and 1 W"}, "after": {"eV_against_the_top_on_the_structures_mesh": -2.24, "parting_W1–Cl4_Å": 4.33, "forming_Cl4–Si8_Å": 2.4, "bonded": "W to 5 Si and 2 W; Cl to 1 Si (×4); Cl to 1 W; Si to 1 Si and 1 W"}}, "at_the_top": {"bonds_to_the_slab_Å": {"W1–Si(s)": [2.56, 2.58, 2.98], "W1–W(s)": [3.19], "Cl3–Si(s)": [2.2], "Cl4–Si(s)": [2.23], "Cl5–W(s)": [2.67], "Cl6–Si(s)": [2.65, 2.66], "Cl7–Si(s)": [2.29], "Si8–W(s)": [2.5], "Si8–Si(s)": [2.87, 2.88]}, "own_bonds_Å": {"W1–Cl2": 2.37, "W1–Cl3": 2.6, "W1–Cl4": 2.65, "W1–Cl5": 2.53, "W1–Cl6": 2.5, "Cl7–Si8": 2.34, "Si8–Cl9": 2.09, "Si8–Cl10": 2.09}, "bader_charge_e": -2.1, "bader_charges_e": {"W1": 1.2, "Cl2": -0.49, "Cl3": -0.63, "Cl4": -0.62, "Cl5": -0.52, "Cl6": -0.54, "Cl7": -0.69, "Si8": 1.64, "Cl9": -0.72, "Cl10": -0.72}, "work_function_eV": {"clean": 4.64, "with_it": 5.1}, "d_band_centre_of_the_bonded_atoms_when_clean_eV": -0.3, "largest_move_of_a_slab_atom_Å": 0.52, "wavenumbers_cm-1": "49i 45 64 69 76 87 96 112 117 121 128 138 148 166 169 171 182 192 199 205 217 225 239 250 272 282 310 316 481 502", "structure_Å": "W1 0.00 0.00 1.29; Cl2 0.39 0.05 3.62; Cl3 -2.36 0.63 2.17; Cl4 0.38 2.52 2.01; Cl5 2.28 -1.08 1.50; Cl6 -0.45 -2.39 1.89; Cl7 4.18 6.56 2.21; Si8 2.62 4.99 1.48; Cl9 1.08 5.72 2.68; Cl10 3.52 3.43 2.54; Si(s) 0.07 -0.67 -1.61; W(s) -0.75 1.78 -1.26; Si(s) 1.60 1.03 -0.46; Si(s) -2.23 0.15 0.03; Si(s) 0.60 3.53 0.03; W(s) 2.53 -1.44 -1.12; Si(s) -1.61 -2.35 -0.50; Si(s) 1.11 -3.31 -0.05; Si(s) 4.57 6.46 -0.04; W(s) 2.50 5.01 -1.02"}}, "notes": ["WCl4* has no energy, as it relaxed to WCl2* + 2 Cl*.", "SiCl4* is taken as it lands from the gas, with no full bond from its Si to the slab. A form with one may be much lower, and may be the one in which it lands on another face.", "Whatever has over nine atoms other than H is in a wider cell than the rest. Each energy is taken against its own cell's clean slab.", "Past the top further bonds part, to give WCl2* + SiCl3* + 3 Cl*, so the path doesn't end at the equation's products, and any backward rate follows only from detailed balance."], "run_times": ["a search for a fragment's poses with the learned potential PET-MAD (118 atoms): 1,620 s on 16 vCPUs (AMD EPYC).", "a search for a step's saddles with the learned potential PET-MAD (122 atoms): 3,172 s on 16 vCPUs (AMD EPYC).", "rev-vdW-DF2 search for a saddle and its ends in our DFT code, with the learned potential PET-MAD choosing the steps (122 atoms): 1,584 s on 16 vCPUs (AMD EPYC).", "rev-vdW-DF2 relaxation of a slab in our DFT code (112 atoms): 51 s on 16 vCPUs (AMD EPYC).", "rev-vdW-DF2 single point on a slab in our DFT code, with a search for lower electronic states, 3 runs (112 to 122 atoms): 42 to 397 s each on 16 vCPUs (AMD EPYC).", "r²SCAN+rVV10 single point on a slab in our DFT code, with a search for lower electronic states, 2 runs (112 to 122 atoms): 202 to 207 s each on 16 vCPUs (AMD EPYC).", "optB88-vdW single point on a slab in our DFT code, with a search for lower electronic states, 2 runs (112 to 122 atoms): 87 to 91 s each on 16 vCPUs (AMD EPYC).", "RPBE single point on a slab in our DFT code, with a search for lower electronic states, 2 runs (112 to 122 atoms): 76 to 77 s each on 16 vCPUs (AMD EPYC).", "searches for saddles and their ends with a learned potential, and not DFT (122 atoms): 34 s on one shared H100.", "rev-vdW-DF2 force constants of an adsorbate by finite differences in our DFT code, 2 runs (122 atoms): 648 to 889 s each on 16 vCPUs (AMD EPYC)."]}